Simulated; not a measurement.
{"formula": "Li3MgHg2", "space_group": "P-3m1", "property": "electric field gradients and quadrupole couplings", "method": {"name": "r²SCAN", "program": "dft", "known_error": "These runs use's own PAW data, which differ from the ground state's."}, "notes": ["The gradients are for atoms at rest. Vzz is the tensor's principal value of largest size. A coupling is the size of eQVzz/h, for the isotope's tabulated quadrupole moment Q (Stone, IAEA, INDC(NDS)-0833, 2021). A site's number counts its element's sites in the structure's order.", "Spin–orbit coupling is left out, which can move the gradients at and beside Hg. In our tests it moved some heavy elements' by next to nothing, and Bi's in Bi₂Se₃ by over half.", "We haven't compared a gradient at Hg with measurement, so the known error doesn't cover it."], "caution": "Some of these results are doubtful; see the notes after them.", "structure": {"cell": {"a": 4.641, "c": 5.861}, "sites": [["Li", "1a", 0, 0, 0], ["Li", "2d", "1/3", "2/3", 0.1885], ["Mg", "1b", 0, 0, 0.5], ["Hg", "2d", "1/3", "2/3", 0.7069]], "relaxed_in": "r²SCAN", "starting_structure": "a guess, made by putting other elements into another crystal's structure, and relaxing or resizing it with learned potentials"}, "values": {"sites": {"Li1": {"Vzz_1e21_V_per_m2": -0.02}, "Li2": {"Vzz_1e21_V_per_m2": 0.0}, "Mg": {"Vzz_1e21_V_per_m2": 0.23, "asymmetry": 0.0, "isotope": "25Mg", "quadrupole_coupling_size_MHz": 1.12, "highest_NQR_line_MHz": 0.337}, "Hg": {"Vzz_1e21_V_per_m2": 7.49, "asymmetry": 0.0, "Vzz_axis": "along c (towards a neighbouring Li)", "isotope": "201Hg", "quadrupole_coupling_size_MHz": 70.1, "highest_NQR_line_MHz": 35.1}}}, "ground_state": {"method": "r²SCAN", "program": "dft", "energy_above_hull_meV_per_atom": 0, "magnetic_order": "none"}, "notes_on_the_results": {"notes": ["At Li2, Vzz is under 0.005 in size, and is counted as zero.", "At Li1 and Mg, a coarser mesh of k-points may change the gradient by up to a quarter, or by 0.04 × 10²¹ V/m² where it is small.", "At Li1 the asymmetry comes out as 0.00, and 7Li's coupling and highest NQR line as 0.023 and 0.012 MHz. Only Vzz is given as a value, and it shows only that the gradient is near zero, since in a metal so small a one may be mostly the k-mesh's noise."]}, "run_times": {"this_property": ["r²SCAN single point with electric field gradients (6 atoms, 3,888 k-points): 41 s on 4 vCPUs (Intel Xeon).", "r²SCAN single point with electric field gradients on a coarser k-mesh as a check (6 atoms, 2,112 k-points): 13 s on 4 vCPUs (Intel Xeon).", "Together these used 3.6 vCPU-minutes."]}}